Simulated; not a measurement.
{"formula": "Li2PtH4", "space_group": "I4/mmm", "property": "relaxed structure and formation energy", "method": {"name": "r²SCAN", "program": "dft", "known_error": "On compounds other than oxides and halides in our tests, it missed measured formation enthalpies by 0.06 eV per atom and volumes by 1.6% on average. Its competing phases and elements may have used any of our builds. Put on one zero, their energies agreed within 0.13 meV per atom in nine of ten, but about one magnetic run in fifty ended in another state."}, "notes": ["A learned potential took the relaxation's first steps, and DFT finished it. No distortion of lower symmetry was looked for, except any that an order of spins or orbitals brings, so the crystal may be unstable against one.", "The values with spin–orbit coupling rest on a further run, with no atom moved. All the others leave it out.", "The hull is built from a list of measured and predicted phases of these elements, in the same method. Most of those were relaxed by a learned potential and then loosely by DFT, which in a few left the potential's cell as it was.", "In our tests the cohesive energies of 22 transition metals missed by 0.4 eV per atom on average, and a compound carries its elements' errors in proportion.", "The formation energy leaves out zero-point energy, which matters with so much hydrogen.", "Through its 8 H, Li shares faces with 2 Li, edges with 4 Li and 4 Pt, and corners with 8 Li. Through its 4 H, Pt shares edges with 8 Li.", "The formation energy is relative to bcc Li, fcc Pt and H₂ molecules.", "The gap in r²SCAN is typically 20 to 30% too narrow, by our tests.", "With spin–orbit coupling a gap in r²SCAN is usually too narrow, so it needn't be nearer the real one than the gap without."], "values": {"formation_energy_eV_per_atom": -0.478, "energy_above_hull_meV_per_atom": 10, "cohesive_energy_eV_per_atom": 3.07, "band_gap_eV": 2.29, "gap_is_direct": false, "least_direct_gap_eV": 2.7, "density_g_per_cm3": 5.36, "volume_Å3_per_atom": 9.43, "magnetic_order": "none", "formation_energy_with_spin_orbit_eV_per_atom": -0.471, "band_gap_with_spin_orbit_eV": 2.11, "least_direct_gap_with_spin_orbit_eV": 2.46, "dimensions_of_bonding": 3, "is_polar": false, "nearest_neighbours_Å": {"Pt–H": 1.64, "Li–H": 2.22}, "neighbours": {"Li": "8 H at 2.22 Å [LiH₈ cube]", "Pt": "4 H at 1.64 Å [PtH₄ square]", "H": "1 Pt at 1.64 Å and 4 Li at 2.22 Å"}, "shortest_distances_of_other_pairs_Å": {"Li–Pt": 2.79, "Li–Li": 2.89}, "lowest_mixture_of_other_formulas": [{"formula": "Li2PtH6", "space_group": "Fm-3m", "share_of_atoms": 0.643, "formation_energy_eV_per_atom": -0.423, "structure_is_from": "the Materials Project"}, {"formula": "Li2PtH2", "space_group": "Immm", "share_of_atoms": 0.357, "formation_energy_eV_per_atom": -0.55, "structure_is_from": "the Materials Project"}], "energy_above_that_mixture_meV_per_atom": -9}, "structure": {"cell": {"a": 4.784, "c": 5.772}, "sites": [["Li", "4d", 0, 0.5, 0.25], ["Pt", "2a", 0, 0, 0], ["H", "8h", 0.2422, 0.2422, 0]], "relaxed_in": "r²SCAN", "before_relaxation": {"source": "a guess, made by putting other elements into another crystal's structure, and relaxing or resizing it with learned potentials", "space_group": "I4/mmm", "cell": {"a": 4.749, "c": 5.817}, "sites": [["Li", "4d", 0, 0.5, 0.25], ["Pt", "2a", 0, 0, 0], ["H", "8h", 0.2437, 0.2437, 0]]}}, "notes_on_the_results": {"notes": ["The crystal lies 10 meV per atom above another structure of this formula, one from our own calculations in space group P4/mmm. That structure has a formation energy of −0.488 eV per atom and 9.3 Å³ per atom, and is listed with 7 atoms in its primitive cell. On its own mesh of k-points, that structure's gap is zero in r²SCAN.", "The relaxed crystal is itself among the listed phases, one built by analogy with a form of Na₂PtH₄.", "No moments survive from a start with parallel spins.", "The band gap is indirect, from a point near k = (0.83, 0.17, 0) to the zone-boundary point k = (0.5, 0.5, 0.5). The least direct gap lies at the zone-boundary point k = (0, 0, 1). Here k is in the reciprocal axes of the conventional cell."]}, "run_times": {"relaxation_and_ground_state": ["The learned potential PET-MAD, first guess at the structure, which DFT may not use (7 atoms): 13 s on 4 vCPUs (AMD EPYC).", "r²SCAN single point, 3 runs (7 atoms): from 3 s (5×5×5 k-mesh) to 6 s (576 k-points) on 4 vCPUs (Intel Xeon), summing to 13 s.", "r²SCAN relaxation (7 atoms, 5×5×5 k-mesh, 7 steps): 7 s on 4 vCPUs (AMD EPYC).", "r²SCAN single point with band energies, 2 runs (7 atoms, 5×5×5 k-mesh): 5 s (bands at 95 k-points) and 5 s (bands at 33 k-points) on 4 vCPUs.", "r²SCAN+SOC single point with band energies (7 atoms, 5×5×5 k-mesh, bands at 11 k-points): 5 s on 4 vCPUs (Intel Xeon).", "r²SCAN+SOC single point with band energies (7 atoms, 5×5×5 k-mesh, with a search for the band edges over many further k-points): 3 s on 16 vCPUs (AMD EPYC).", "Together these used 4.0 vCPU-minutes."]}}